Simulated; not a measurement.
{"formula": "CaAs2", "space_group": "P2_1/m", "property": "surface energy and work function", "of": {"face": "(0 0 1)", "terminations": ["As, with As at 0.32 Å beneath it as cut", "Ca, with As at 1.03 Å beneath it as cut"]}, "method": {"name": "r²SCAN on a slab", "program": "dft"}, "notes": ["The cut breaks 24.1 Ca–As (3.04 to 3.15 Å) bonds per nm², for the two new faces together.", "The slab's two sides differ, so its energy and stress are their means, and any pair of numbers is in the order of the terminations.", "The slab is bare and stoichiometric. A learned potential (PET-OMat) chose its cut and starting positions, from which r²SCAN relaxed it, with its middle held."], "caution": "Some of these results are doubtful; see the notes after them.", "structure": {"cell": {"a": 4.428, "b": 3.755, "c": 8.433, "beta": 98.64}, "sites": [["Ca", "2e", 0.1166, 0.25, 0.2231], ["As", "2e", 0.4288, 0.25, 0.9008], ["As", "2e", 0.6765, 0.25, 0.4806]], "relaxed_in": "r²SCAN", "starting_structure": "a calculated one from the Alexandria database", "slab": {"atoms": 24, "thickness_A": 16.7, "surface_cell": {"a": 5.81, "b": 5.81, "gamma": 80.6}}}, "values": {"mean_surface_energy_J_per_m2": null, "work_function_eV": null}, "ground_state": {"method": "r²SCAN", "program": "dft", "energy_above_hull_meV_per_atom": 19, "magnetic_order": "none"}, "notes_on_the_results": {"notes": ["More than 3.5 Å below the face, neighbouring atoms move 0.8 Å against each other as the slab relaxes, so it may no longer be a piece of this crystal. So its figures are unreliable, and none is given as a value.", "The remaining notes are on the crystal's structure and ground state.", "Learned potentials relaxed some other structures of this formula and put them higher, and DFT didn't calculate them, so one may still be lower.", "The ground state's bands, in r²SCAN, touch or overlap only slightly, and that functional can close a real gap."], "on_the_method": {"known_error": "None applies, since it gives no value."}}, "run_times": {"this_property": ["The learned potential PET-OMat, first guess at the structure, which DFT may not use (6 atoms): 10 s on 4 vCPUs (AMD EPYC).", "The learned potential PET-OMat, screening and relaxations of candidate slabs, 3 runs (at most 128 atoms): from 32 s (1 face) to 2.5 min (14 faces) on 16 vCPUs (AMD EPYC), summing to 3.9 min.", "r²SCAN relaxation in a fixed cell, 4 runs (cell with vacuum): from 20 s (12 atoms, 90 k-points, 6 steps) to 2.7 min (24 atoms, 49 k-points, 13 steps) on 16 vCPUs (AMD EPYC), summing to 5.1 min.", "r²SCAN single point, 8 runs: from 12 s (6 atoms, 1,575 k-points) to 73 s (24 atoms, 100 k-points, cell with vacuum) on 16 vCPUs (AMD EPYC), summing to 4.0 min.", "r²SCAN single point with band energies (24 atoms, 105 k-points, bands at 26 k-points, cell with vacuum): 46 s on 16 vCPUs (AMD EPYC).", "Together these used 3.7 vCPU-hours.", "These runs were for 4 cuts of its faces together."]}}